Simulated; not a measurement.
{"formula": "Pd5Cu4Au", "space_group": "P4/mmm", "property": "Bader charges", "method": {"name": "r²SCAN, with Bader's analysis of the density", "program": "our DFT code", "known_error": "In our tests on over 100 crystals, our DFT code's and VASP's mean charges of an element differed by 0.01 e in the median, and by about 0.3 e at most, in perchlorates, where our DFT code's match a calculation with all the electrons."}, "notes": ["Sites are numbered by element in the order of the structure's list, and are given only where an element's atoms differ by 0.05 e or more.", "A Bader charge is not an oxidation state: in a salt it's usually smaller, and in an alloy it also counts how the atoms share the space.", "Our own script averages the atoms' charges, and gives any maximum of the density on a bond between two like atoms of a non-metal or metalloid to those atoms.", "Electrons between the atoms, as in an electride, count as an atom's unless the density has a maximum there.", "The values leave out spin–orbit coupling."], "structure": {"cell": {"a": 2.972, "c": 15.659}, "sites": [["Pd", "1a", 0, 0, 0], ["Pd", "2g", 0, 0, 0.1909], ["Pd", "2g", 0, 0, 0.3815], ["Cu", "2h", 0.5, 0.5, 0.0955], ["Cu", "2h", 0.5, 0.5, 0.2865], ["Au", "1d", 0.5, 0.5, 0.5]], "relaxed_in": "r²SCAN", "starting_structure": "a calculated one from the Alexandria database"}, "values": {"mean_charges_e": {"Pd": -0.19, "Cu": 0.26, "Au": -0.11}, "charges_of_unlike_sites_e": {"Pd1": -0.26, "Pd2": -0.26, "Pd3": -0.09}, "mean_basin_volumes_Å3": {"Pd": 15.5, "Cu": 10.9, "Au": 17.5}}, "ground_state": {"method": "r²SCAN", "program": "our DFT code", "energy_above_hull_meV_per_atom": 5, "magnetic_order": "none"}, "run_times": {"this_property": ["Our DFT code, r²SCAN single point with Bader charges (10 atoms, 676 k-points): 40 s on 4 vCPUs (AMD EPYC)."]}}